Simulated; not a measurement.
{"formula": "CrPt2", "space_group": "I4/mmm", "property": "magnetic moments under pressure", "method": {"name": "r²SCAN, from cells of slightly less and more volume with the shape and atoms relaxed, at 0 K", "program": "dft", "known_error": "In our tests of r²SCAN on three strongly magnetic metals, the net moment's fall with pressure was within 12% of the measured one in two of them, but three times too small in YFe₂, and in 29 crystals whose d ln m/d ln V was 1 or more, another meta-GGA found no magnetic order in half, and typically differed by a factor of two in the rest."}, "notes": ["r²SCAN can give V, Cr or Mn moments that are too large, or that the real metal lacks, and may then make it far too soft. In one test, on ten metals in which a third or more of the atoms were of those elements and had at least 1 μB, three bulk moduli were 24 to 43% below the measured ones, and the rest within 18%.", "The values leave out spin–orbit coupling.", "The remaining notes are on the crystal's structure and ground state.", "r²SCAN can give a metal moments that are too large, or that the real one lacks, and can choose the wrong order.", "r²SCAN's large moments on Cr made several metals' volumes over 5% too large in our tests."], "structure": {"cell": {"a": 2.745, "c": 11.581}, "sites": [["Cr", "2a", 0, 0, 0], ["Pt", "4e", 0, 0, 0.342]], "relaxed_in": "r²SCAN", "starting_structure": "a calculated one from the Alexandria database"}, "values": {"log_moment_slope_with_log_volume": 1.09, "hydrostatic_bulk_modulus_GPa": 222}, "ground_state": {"method": "r²SCAN", "program": "dft", "energy_above_hull_meV_per_atom": 0, "magnetic_order": "antiferromagnetic"}, "notes_on_the_results": {"notes": ["With 2% less and more volume (steps of 0.02 in ln V), and the shape and atoms relaxed, in the same magnetic order, the pressure changes by +4.67 and −4.21 GPa, which is a bulk modulus of 222 GPa. Each 1% of volume changes a by 0.33% and c by 0.33%.", "The integral of the spin density's size, which is 1.09 μB per atom, changes by −2.21% when squeezed and by +2.14% when stretched, so d ln m/d ln V is 1.09."]}, "run_times": {"this_property": ["r²SCAN relaxation in a fixed cell, 6 runs (6 atoms, 972 k-points, spin-polarised): from 6 s to 13 s (both of those: 1 step) on 16 vCPUs, summing to 56 s."]}}